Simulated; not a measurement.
{"formula": "Al2O3", "space_group": "C2/m", "property": "effective masses", "method": {"name": "r²SCAN without spin–orbit coupling or phonons, as the bare bands' conductivity masses, averaged over each edge's carriers at 300 K", "program": "The DFT code and BoltzTraP2 26.3.1", "known_error": "We have no test on bands as narrow as its holes', whose masses depend strongly on the functional, and whose real carriers often hop as small polarons, while in our tests the electrons' masses of 12 semiconductors were 8% off HSE06's."}, "notes": ["A carrier's mass is the harmonic mean over directions.", "The distance to the next band is the least at one k-point, among the states within 0.1 eV of the edge.", "Values are capped at 50 mₑ. A heavier mass is only rough, and the interpolation's noise can make it far too light.", "The calculated cell is nearly 3 copies of a smaller one. That folds the bands, so the next band can be the same one, brought from another wavevector.", "The remaining notes are on the crystal's structure and ground state.", "A crystal with this formula and space group has been made, but this one began from another, predicted structure, and needn't have the same arrangement of atoms.", "The gap in r²SCAN is typically 20 to 30% too narrow, by our tests."], "structure": {"cell": {"a": 9.663, "b": 5.623, "c": 13.546, "beta": 90.57}, "sites": [["Al", "4e", 0.25, 0.25, 0], ["Al", "4i", 0.0027, 0, 0.1224], ["Al", "4i", 0.1664, 0, 0.6609], ["Al", "4i", 0.3246, 0, 0.2072], ["Al", "4i", 0.3329, 0, 0.4528], ["Al", "4i", 0.348, 0, 0.8396], ["Al", "8j", 0.0791, 0.2445, 0.34], ["O", "4i", 0.0037, 0, 0.7418], ["O", "4i", 0.1638, 0, 0.4063], ["O", "4i", 0.177, 0, 0.9165], ["O", "4i", 0.3211, 0, 0.0791], ["O", "4i", 0.3361, 0, 0.5874], ["O", "4i", 0.4945, 0, 0.7475], ["O", "8j", 0.0846, 0.2477, 0.5938], ["O", "8j", 0.0953, 0.2509, 0.0862], ["O", "8j", 0.2394, 0.2711, 0.2544]], "relaxed_in": "r²SCAN", "starting_structure": "a calculated one from the Alexandria database"}, "values": {"electron_mass_mₑ": 0.41, "electron_masses_by_direction_mₑ": {"at 16° from the normal to the bc plane": 0.4, "across that direction": 0.41}, "electron_density_of_states_mass_mₑ": 0.4, "effective_density_of_conduction_states_at_300_K_per_cm3": 6.4e+18, "distance_to_the_next_conduction_band_eV": 1.01, "hole_mass_mₑ": 4.0, "hole_masses_by_direction_mₑ": {"along a": 1.8, "along b": 5.8, "along c": "over 50"}, "hole_density_of_states_mass_mₑ": 7.4, "effective_density_of_valence_states_at_300_K_per_cm3": 5.1e+20, "distance_to_the_next_valence_band_eV": 0.0}, "ground_state": {"method": "r²SCAN", "program": "dft", "energy_above_hull_meV_per_atom": 53, "magnetic_order": "none"}, "notes_on_the_results": {"notes": ["Holes: 1.76 mₑ along a, 5.85 along b and 1800 along c, with a harmonic mean of 4.05. Their density-of-states mass, with all bands and valleys, is 7.40 mₑ. At the edge's own wavevector, the next band lies 0.11 eV lower. Among the states within 0.1 eV of the edge, that vertical distance falls to zero.", "The remaining notes are on the crystal's structure and ground state.", "The crystal lies 53 meV per atom above another structure of this formula, a measured one (COD 2300448) in space group R-3c."]}, "run_times": {"this_property": ["r²SCAN single point with band energies, 6 runs (40 atoms, 32 k-points): from 14 s (bands at 64 k-points) to 53 s (bands at 320 k-points) on 16 vCPUs (AMD EPYC), summing to 3.1 min.", "BoltzTraP2, band interpolation and Boltzmann transport (40 atoms, 4 bands, 579 irreducible k-points): 16 s on 4 vCPUs (AMD EPYC).", "Together these used 51 vCPU-minutes."]}}